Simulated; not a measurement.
{"formula": "YP3O9", "space_group": "P2_1/m", "property": "band gap", "method": {"name": "HSE06, without phonons or spin–orbit coupling, but for the values that name the coupling", "program": "dft"}, "notes": ["Coordinates of k are in the reciprocal axes of the conventional cell."], "structure": {"cell": {"a": 7.008, "b": 9.714, "c": 11.047, "beta": 91.86}, "sites": [["Y", "2e", 0.1731, 0.25, 0.4633], ["Y", "2e", 0.3117, 0.25, 0.9815], ["P", "2e", 0.6851, 0.25, 0.3727], ["P", "2e", 0.8224, 0.25, 0.8949], ["P", "4f", 0.2663, 0.0102, 0.2326], ["P", "4f", 0.3271, 0.0339, 0.716], ["O", "2e", 0.4904, 0.25, 0.4228], ["O", "2e", 0.626, 0.25, 0.9424], ["O", "2e", 0.8524, 0.25, 0.4595], ["O", "2e", 0.989, 0.25, 0.9816], ["O", "4f", 0.1492, 0.0864, 0.32], ["O", "4f", 0.151, 0.6251, 0.1974], ["O", "4f", 0.2292, 0.0911, 0.6057], ["O", "4f", 0.2804, 0.0902, 0.8363], ["O", "4f", 0.2959, 0.6279, 0.723], ["O", "4f", 0.3279, 0.0839, 0.122], ["O", "4f", 0.449, 0.5503, 0.3052]], "relaxed_in": "r²SCAN", "starting_structure": "a measured one from the Crystallography Open Database"}, "values": {"band_gap_eV": 7.79, "gap_type": "direct", "valence_top_at": "Γ", "conduction_bottom_at": "Γ", "least_direct_gap_eV": 7.79, "band_gap_with_spin_orbit_eV": 7.79}, "ground_state": {"method": "r²SCAN", "program": "dft", "energy_above_hull_meV_per_atom": 0, "band_gap_eV": 6.63, "magnetic_order": "none"}, "notes_on_the_results": {"notes": ["The valence bands are as high at the zone-boundary point k = (0.5, 0, 0), to within 0.01 eV.", "Spin–orbit coupling doesn't change the gap in r²SCAN on this structure, and so is taken not to change HSE06's."], "on_the_method": {"known_error": "In our tests on 19 crystals other than halides to which it gave over 6 eV, HSE06 missed the measured gap, mostly an edge of absorption, by 0.65 eV on average, and was usually too narrow."}}, "run_times": {"this_property": ["HSE06 single point with band energies (52 atoms, 12 k-points, bands at 6 k-points): 44 s on 32 vCPUs (AMD EPYC).", "r²SCAN+SOC single point with band energies (52 atoms, 12 k-points, with a search for the band edges over many further k-points): 74 s on 16 vCPUs (AMD EPYC).", "Together these used 43 vCPU-minutes.", "Of these, the runs added for a study of the band edges with spin–orbit coupling (methods run: r²SCAN+SOC) used 20 vCPU-minutes.", "A calculation may also rest on runs that weren't added for it."]}}